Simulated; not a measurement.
{"material": "amorphous SiO₂/largely crystalline HfO₂ with an oxide layer of Gd, at 10.9×10¹⁴ cations/cm²", "family": "thinner and thicker dipole layers between amorphous silica and largely crystalline hafnia", "design": {"dopant": "Gd", "codopant": null, "share": 50, "cations": 12}, "added_cations_1e14_per_cm2": {"Gd": 10.88}, "method": "Learned potentials made this structure. NEP89 quenched the two films, and PET-MAD relaxed them, and then, with every mass set to 25 u, melted the middle of the stack at 5000 K, held it at 3200 K for 4.5 ps, cooled it to 1400 K in 9 ps and then to 100 K, and relaxed it. r²SCAN in VASP at 420 eV (PAW, Γ point, dipole correction) then relaxed it for up to 12 steps, towards 0.12 eV/Å. Atoms tagged 0 stayed where the potentials put them, and those tagged 2 moved as one body. A threshold shift is the vacuum step of a blank, which is the same stack with a layer of HfO₂, less this stack's. The learned potential is poor for open 4f shells, so it melted Y in place of Gd, and only the DFT relaxation tells the two apart. There Gd is trivalent, with its 4f electrons held in the core, so their levels are left out of the gap. Our DFT code has no PAW file of Eu, Gd or Yb with 4f in the core, so VASP calculated these cells. The undoped ones are our DFT code's. The blank's layer has as many cations as this one. What HSE06 adds to the blank is taken from a blank with eight. No cell was tested for whether bonds still join the silica to the hafnia.", "check_against_measurements": "At this dose the method failed its check. With La, Al and Y, mean shifts from the blank were 0.37 V off, where predicting no shift gives 0.29, though the three came out in the measured order. From the stack with no layer, which wasn't the check's zero, they were 0.20 V off. The measured values were interpolated or scaled from other doses, and the other elements and quantities are unchecked at this one. Measured with Gd alone, in other stacks: about −0.35 V from a cap of unknown dose, though +0.11 V without the gate's silicon overlayer (Caraveo-Frescas et al., Applied Physics Letters, 2012).", "limits": "There is no silicon channel, gate metal or fixed charge, and the layer was put at the interface by hand. The potentials have no explicit long-range electrostatics. PET-MAD's energies favour large dipoles more than r²SCAN's do, so it probably exaggerates differences between layers. The slab's free faces can set its gap. The melt's height is fixed by an assumed volume for each oxide, which the added thickness mostly repeats.", "note": "This is one small glass. Its step scatters from glass to glass by 0.6 to 1.2 V, depending on the layer, so only the mean of many is a prediction. A state's shares are of its weight inside VASP's PAW spheres, and another division would give other shares.", "zero_of_the_shifts": "The blank only adds HfO₂ to HfO₂, which should shift nothing, yet its vacuum step lies 0.41 ± 0.05 V from that of the stack with no layer, for an unknown cause. So the zero of these shifts is unsure by about that much, and those from the blank were mostly more negative than the measured ones.", "threshold_shift_of_all_cells_V": {"mean": -0.701, "standard_error": 0.078, "cells": 128, "mean_from_the_stack_with_no_layer": -0.291}, "r2SCAN": {"vacuum_step_hafnia_less_silica_eV": -0.239, "slab_gap_eV": 2.998, "highest_filled_state_shares": {"O": 0.92, "Si": 0.0, "Hf": 0.02, "Gd": 0.06}, "lowest_empty_state_shares": {"O": 0.55, "Si": 0.43, "Hf": 0.0, "Gd": 0.03}, "threshold_shift_V": -1.651, "largest_force_left_eV_per_angstrom": 0.129, "dopants": {"Gd": {"effective_coordination_number": 5.64, "oxygen_bond_angstrom": 2.305, "share_of_its_oxygens_on_Si": 0.33, "share_of_its_oxygens_on_Hf": 0.67}}, "Si_O_Si_bridges": 39, "oxygens_on_one_Si": 17, "O_O_bonds": 0}, "structure_from_the_learned_potentials": {"cell_angstrom": [10.5, 10.5, 31.0], "elements": "O Si O O O O O O Si Si O O O Si O O O Si O O Si O O O Si Si O Si Si Si Si O O O O O O Si Si O Si O Si O O O O O Si Si O O O Si O O O Si O O Si O Si O O Si Si O O O O O Hf O O O Hf O O O O O O O O O Hf O Hf O O O O O O O Hf O O O O O Hf O Hf O O O Hf O Hf Hf Hf O O O Hf O Hf Hf O O O Hf Hf O Hf O Hf O O Hf O O O Hf O Hf Hf Hf O Hf O O O O Gd Gd O O Gd Gd O Gd Gd Gd Gd O O O O O O O Gd O Gd Gd Gd O O O O O", "tags": "110000110001111101010001101100011000100010010101110001001001010101101000212111222211222212122122111221111212222212121111211221222122111112122111111111111111111111111111111111", "positions_angstrom": [[10.317, 4.327, 15.519], [0.516, 1.439, 9.294], [7.84, 9.416, 5.884], [8.157, 5.403, 7.673], [1.144, 0.239, 6.131], [3.814, 4.537, 5.871], [6.235, 8.966, 10.611], [6.724, 0.936, 9.926], [5.002, 1.686, 6.406], [2.759, 5.348, 6.834], [5.724, 2.92, 5.66], [9.969, 6.54, 17.113], [4.225, 0.038, 9.892], [2.029, 1.798, 14.032], [9.598, 4.074, 12.502], [5.793, 7.145, 12.389], [7.448, 3.324, 9.182], [9.005, 5.192, 11.563], [1.737, 1.59, 8.253], [2.617, 0.596, 15.024], [8.158, 5.497, 6.046], [0.932, 2.723, 5.933], [3.029, 6.828, 6.252], [9.4, 4.967, 9.981], [9.529, 8.272, 12.046], [9.995, 9.21, 8.936], [9.841, 8.742, 10.479], [1.464, 4.432, 15.634], [6.322, 9.556, 6.45], [4.019, 7.942, 6.868], [8.679, 4.283, 8.724], [5.15, 5.697, 10.282], [7.391, 5.252, 11.553], [1.177, 5.092, 6.733], [6.14, 9.698, 8.068], [0.122, 8.522, 5.888], [1.841, 4.455, 17.274], [4.744, 5.787, 8.73], [5.435, 4.437, 6.115], [9.903, 0.354, 8.986], [5.851, 5.646, 11.775], [5.652, 0.36, 5.79], [0.051, 3.935, 6.511], [7.103, 3.148, 14.04], [9.838, 3.474, 7.905], [5.006, 2.967, 10.267], [8.956, 8.503, 7.924], [0.963, 1.964, 10.66], [5.961, 6.574, 16.221], [6.155, 2.352, 9.354], [4.578, 7.365, 8.305], [5.369, 8.294, 6.036], [9.338, 4.465, 5.557], [6.379, 8.65, 12.19], [8.583, 6.984, 5.646], [2.973, 9.179, 6.777], [0.455, 1.5, 13.857], [1.333, 9.26, 6.734], [5.412, 1.902, 7.952], [2.176, 3.062, 15.103], [9.041, 8.372, 6.302], [5.711, 9.582, 13.314], [1.845, 1.586, 6.633], [8.016, 8.738, 12.502], [5.596, 4.886, 7.677], [5.868, 4.096, 14.349], [5.757, 10.139, 9.604], [3.397, 1.702, 6.224], [0.044, 8.737, 13.216], [3.217, 5.222, 8.417], [0.969, 8.95, 8.291], [6.674, 5.241, 5.416], [6.477, 7.858, 25.157], [6.219, 10.413, 20.678], [10.433, 6.119, 25.531], [5.17, 0.243, 15.856], [4.037, 1.784, 16.298], [3.702, 2.748, 21.931], [2.375, 9.616, 25.578], [5.18, 9.607, 25.527], [2.693, 4.36, 23.754], [10.474, 4.371, 23.568], [1.292, 9.197, 21.637], [6.505, 3.002, 20.94], [2.376, 6.11, 25.572], [7.949, 0.861, 23.766], [6.475, 0.858, 25.154], [7.621, 9.612, 25.584], [8.352, 4.495, 21.149], [10.48, 0.862, 23.571], [6.528, 5.702, 21.31], [10.425, 2.623, 25.522], [2.699, 0.86, 23.763], [10.103, 4.418, 20.015], [5.23, 7.852, 23.569], [7.952, 7.865, 23.773], [7.759, 0.992, 21.312], [9.593, 6.638, 12.079], [5.705, 8.006, 15.545], [5.223, 4.357, 23.561], [2.369, 2.614, 25.573], [7.756, 2.951, 17.235], [3.232, 5.533, 18.338], [2.974, 1.932, 12.784], [1.701, 9.031, 18.051], [10.482, 7.876, 23.578], [8.044, 1.542, 19.414], [7.946, 4.366, 23.761], [3.814, 6.109, 24.044], [7.616, 2.612, 25.572], [9.064, 6.115, 24.057], [1.226, 4.364, 25.151], [2.879, 7.95, 20.965], [5.229, 0.854, 23.566], [3.953, 9.38, 21.987], [5.178, 6.103, 25.523], [6.546, 2.96, 18.831], [2.807, 9.787, 19.63], [10.216, 7.99, 21.262], [8.818, 1.123, 17.476], [5.174, 2.61, 25.52], [9.181, 6.165, 21.961], [8.681, 9.672, 21.856], [1.231, 7.865, 25.161], [1.226, 0.864, 25.156], [3.763, 6.024, 21.844], [3.815, 9.611, 24.05], [7.621, 6.108, 25.582], [9.059, 2.616, 24.048], [5.033, 7.822, 19.901], [10.431, 9.623, 25.542], [3.81, 2.611, 24.043], [8.868, 2.665, 21.958], [2.471, 7.222, 18.923], [6.413, 5.43, 15.184], [6.397, 6.419, 19.318], [1.263, 6.672, 21.315], [6.471, 4.359, 25.149], [1.46, 2.756, 18.782], [9.068, 9.615, 24.062], [2.7, 7.863, 23.766], [4.863, 4.324, 21.402], [0.07, 8.39, 19.338], [2.538, 4.284, 19.758], [7.392, 10.04, 17.555], [8.964, 8.607, 15.532], [2.422, 0.602, 21.426], [3.765, 9.099, 15.207], [2.617, 1.64, 17.735], [4.655, 6.137, 17.093], [9.174, 2.898, 14.206], [8.875, 8.279, 17.849], [7.682, 4.734, 19.191], [1.248, 4.506, 21.537], [9.389, 4.581, 17.764], [0.097, 10.124, 15.08], [3.325, 1.784, 10.733], [5.168, 1.739, 18.118], [1.473, 8.551, 15.938], [8.74, 0.926, 15.441], [5.214, 4.676, 12.927], [10.417, 10.236, 17.457], [7.81, 7.707, 19.911], [1.182, 2.096, 20.591], [7.092, 9.794, 15.123], [10.291, 2.533, 17.766], [0.014, 6.958, 15.064], [5.227, 9.994, 18.566], [6.37, 8.453, 21.649], [3.61, 9.212, 17.304], [5.033, 4.668, 19.283], [7.098, 6.777, 17.401], [1.89, 5.812, 14.991], [4.828, 3.342, 15.366]]}, "structure_after_r2SCAN": {"cell_angstrom": [10.5, 10.5, 31.0], "elements": "O Si O O O O O O Si Si O O O Si O O O Si O O Si O O O Si Si O Si Si Si Si O O O O O O Si Si O Si O Si O O O O O Si Si O O O Si O O O Si O O Si O Si O O Si Si O O O O O Hf O O O Hf O O O O O O O O O Hf O Hf O O O O O O O Hf O O O O O Hf O Hf O O O Hf O Hf Hf Hf O O O Hf O Hf Hf O O O Hf Hf O Hf O Hf O O Hf O O O Hf O Hf Hf Hf O Hf O O O O Gd Gd O O Gd Gd O Gd Gd Gd Gd O O O O O O O Gd O Gd Gd Gd O O O O O", "tags": "110000110001111101010001101100011000100010010101110001001001010101101000212111222211222212122122111221111212222212121111211221222122111112122111111111111111111111111111111111", "positions_angstrom": [[10.495, 4.206, 15.267], [0.406, 1.563, 9.222], [7.84, 9.416, 5.884], [8.157, 5.403, 7.673], [1.144, 0.239, 6.131], [3.814, 4.537, 5.871], [6.224, 8.914, 10.544], [6.724, 0.92, 9.917], [5.002, 1.686, 6.406], [2.759, 5.348, 6.834], [5.724, 2.92, 5.66], [10.194, 6.404, 16.85], [4.213, 0.034, 9.814], [2.106, 1.622, 13.75], [9.682, 4.068, 12.434], [5.895, 7.047, 12.331], [7.448, 3.324, 9.182], [9.016, 5.15, 11.52], [1.737, 1.59, 8.253], [2.707, 0.406, 14.71], [8.158, 5.497, 6.046], [0.932, 2.723, 5.933], [3.029, 6.828, 6.252], [9.438, 4.99, 9.938], [9.499, 8.245, 11.986], [9.995, 9.21, 8.936], [9.794, 8.696, 10.433], [1.644, 4.278, 15.319], [6.322, 9.556, 6.45], [4.019, 7.942, 6.868], [8.679, 4.283, 8.724], [5.147, 5.69, 10.26], [7.406, 5.122, 11.45], [1.177, 5.092, 6.733], [6.14, 9.698, 8.068], [0.122, 8.522, 5.888], [2.076, 4.246, 16.935], [4.744, 5.787, 8.73], [5.435, 4.437, 6.115], [9.903, 0.354, 8.986], [5.882, 5.55, 11.715], [5.652, 0.36, 5.79], [0.051, 3.935, 6.511], [7.128, 2.891, 13.702], [9.838, 3.474, 7.905], [5.026, 3.007, 10.235], [8.956, 8.503, 7.924], [0.805, 2.216, 10.545], [6.16, 6.355, 15.944], [6.166, 2.344, 9.358], [4.578, 7.365, 8.305], [5.369, 8.294, 6.036], [9.338, 4.465, 5.557], [6.367, 8.58, 12.113], [8.583, 6.984, 5.646], [2.973, 9.179, 6.777], [0.525, 1.374, 13.587], [1.333, 9.26, 6.734], [5.412, 1.902, 7.952], [2.313, 2.878, 14.807], [9.041, 8.372, 6.302], [5.616, 9.484, 13.192], [1.845, 1.586, 6.633], [8.003, 8.77, 12.459], [5.596, 4.886, 7.677], [5.962, 3.876, 14.132], [5.746, 10.128, 9.592], [3.397, 1.702, 6.224], [0.144, 8.68, 13.01], [3.217, 5.222, 8.417], [0.969, 8.95, 8.291], [6.674, 5.241, 5.416], [6.534, 7.71, 24.81], [6.321, 10.272, 20.331], [10.491, 5.972, 25.183], [5.212, 0.029, 15.719], [4.108, 1.594, 16.034], [3.728, 2.642, 21.604], [2.432, 9.468, 25.23], [5.237, 9.46, 25.18], [2.751, 4.213, 23.406], [10.532, 4.224, 23.22], [1.368, 9.018, 21.325], [6.558, 2.82, 20.648], [2.433, 5.962, 25.224], [8.007, 0.714, 23.419], [6.533, 0.711, 24.806], [7.679, 9.464, 25.236], [8.45, 4.344, 20.863], [10.538, 0.715, 23.223], [6.606, 5.536, 20.992], [10.483, 2.475, 25.174], [2.757, 0.713, 23.415], [10.173, 4.295, 19.75], [5.288, 7.705, 23.222], [8.01, 7.718, 23.426], [7.82, 0.842, 21.021], [9.493, 6.617, 12.074], [5.911, 7.794, 15.289], [5.28, 4.21, 23.214], [2.427, 2.467, 25.225], [7.869, 2.775, 16.936], [3.396, 5.346, 18.026], [3.031, 1.773, 12.49], [1.818, 8.77, 17.751], [10.54, 7.729, 23.23], [8.15, 1.403, 19.131], [8.004, 4.219, 23.413], [3.871, 5.962, 23.697], [7.674, 2.464, 25.225], [9.122, 5.968, 23.71], [1.283, 4.216, 24.803], [2.945, 7.77, 20.655], [5.286, 0.706, 23.219], [4.031, 9.202, 21.65], [5.236, 5.956, 25.175], [6.659, 2.791, 18.539], [2.88, 9.562, 19.307], [10.308, 7.796, 20.96], [8.953, 0.972, 17.247], [5.232, 2.463, 25.172], [9.224, 6.038, 21.643], [8.753, 9.528, 21.535], [1.289, 7.718, 24.813], [1.284, 0.717, 24.808], [3.833, 5.85, 21.509], [3.873, 9.463, 23.702], [7.679, 5.961, 25.234], [9.117, 2.468, 23.7], [5.14, 7.625, 19.559], [10.489, 9.476, 25.194], [3.868, 2.464, 23.696], [8.936, 2.507, 21.635], [2.58, 6.992, 18.628], [6.62, 5.187, 14.925], [6.51, 6.236, 19.013], [1.341, 6.498, 21.004], [6.529, 4.212, 24.802], [1.618, 2.579, 18.413], [9.126, 9.468, 23.714], [2.758, 7.716, 23.418], [4.96, 4.163, 21.074], [0.215, 8.189, 19.057], [2.683, 4.089, 19.395], [7.507, 9.912, 17.279], [9.074, 8.429, 15.27], [2.467, 0.422, 21.078], [3.878, 8.849, 14.889], [2.684, 1.329, 17.423], [4.838, 5.937, 16.8], [9.232, 2.755, 14.066], [9.001, 8.122, 17.585], [7.762, 4.536, 18.927], [1.424, 4.293, 21.219], [9.501, 4.462, 17.521], [0.239, 9.986, 14.864], [3.247, 1.861, 10.439], [5.227, 1.652, 17.823], [1.588, 8.35, 15.649], [8.865, 0.769, 15.227], [5.219, 4.561, 12.81], [10.511, 10.058, 17.219], [7.921, 7.512, 19.598], [1.26, 1.962, 20.204], [7.215, 9.677, 14.922], [10.421, 2.391, 17.452], [0.122, 6.762, 14.76], [5.295, 9.831, 18.221], [6.468, 8.291, 21.323], [3.714, 8.887, 17.011], [5.154, 4.502, 18.974], [7.312, 6.494, 17.112], [2.082, 5.642, 14.648], [4.937, 3.16, 15.169]]}, "run_times": ["melt and quench of 2 cells with the learned potential PET-MAD, 64 runs (174 atoms): 2,160 to 6,438 s each on 4 vCPUs (AMD EPYC, Intel Xeon).", "r²SCAN relaxation in VASP, 128 runs (174 atoms): 1,332 to 7,507 s each on 16 vCPUs (AMD EPYC, Intel Xeon).", "HSE06 single point in VASP, 4 runs (174 atoms): 1,498 to 1,744 s each on 16 vCPUs (AMD EPYC)."]}